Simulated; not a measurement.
{"formula": "In2SnMoO8", "space_group": "Cmmm", "property": "band gap", "method": {"name": "HSE06, without phonons or spin–orbit coupling, but for the values that name the coupling", "program": "dft", "known_error": "In our tests on 25 oxides of early transition metals to which it gave 2 to 4 eV, HSE06 missed the measured gap, mostly an edge of absorption, by 0.4 eV on average, and was usually too wide."}, "notes": ["The change that spin–orbit coupling makes to the gap is from HSE06 made self-consistent with it.", "Coordinates of k are in the reciprocal axes of the conventional cell."], "values": {"band_gap_eV": 2.26, "gap_type": "indirect", "valence_top_at": "Γ", "conduction_bottom_at": "zone-boundary point k = (0, 1, 0)", "least_direct_gap_eV": 2.64, "least_direct_gap_at": "Γ", "band_gap_with_spin_orbit_eV": 2.26, "least_direct_gap_with_spin_orbit_eV": 2.64}, "structure": {"cell": {"a": 6.675, "b": 6.934, "c": 6.384}, "sites": [["In", "4k", 0, 0, 0.2518], ["Sn", "2b", 0.5, 0, 0], ["Mo", "2c", 0.5, 0, 0.5], ["O", "4g", 0.2047, 0, 0], ["O", "4h", 0.2141, 0, 0.5], ["O", "8n", 0, 0.317, 0.2717]], "relaxed_in": "r²SCAN", "starting_structure": "a calculated one from the Alexandria database"}, "ground_state": {"method": "r²SCAN", "program": "dft", "energy_above_hull_meV_per_atom": 84, "band_gap_eV": 1.27, "band_gap_with_spin_orbit_eV": 1.27, "magnetic_order": "none"}, "run_times": {"this_property": ["HSE06 single point with band energies (12 atoms, 108 k-points, bands at 3 k-points): 23 s on 16 vCPUs (AMD EPYC).", "HSE06 single point (12 atoms, 32 k-points): 12 s on 16 vCPUs (AMD EPYC).", "HSE06+SOC single point (12 atoms, 32 k-points): 41 s on 16 vCPUs (AMD EPYC).", "Together these used 20 vCPU-minutes."]}}